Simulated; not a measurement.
{"formula": "Ca2La2Sb2N", "space_group": "I4/mmm", "property": "optical response and colour of a metal", "method": {"name": "r²SCAN+rVV10", "program": "dft", "known_error": "In our tests on 21 metals, its reflectance near 633 nm missed the measured one by 4 percentage points in the median, but by 19 to 28 in copper, TiN and AuAl₂, and in an earlier test by 38 in VN."}, "notes": ["The spectrum is that of independent particles, without local fields or spin–orbit coupling. The free electrons' damping isn't calculated, but taken as 0.1 eV. The transitions between bands are smeared by 0.1 eV, and their lifetimes, which would smooth peaks and dips, are left out.", "A reflectance is a flat surface's at normal incidence, and the colour is that of its mirror reflection in daylight. They and ε are means over polarisations. The film is free-standing and has that mean ε, and the sunlight is AM1.5G. The sphere is far smaller than the wavelength, and a value for a range is a mean over photon energy.", "r²SCAN+rVV10 misplaces the f levels of La, so the transitions from or to them are unreliable.", "The lowest plasmon is taken as the first energy at which ε₁ rises through zero with an ε₂ under 2, or under 5 if that zero is sharp. The strongest peak of energy loss can lie far higher. Over 8 eV ε₁ often grazes zero, so the plasmon can be many eV wide, and another zero could have counted. Its energy hasn't been tested against measurement."], "structure": {"cell": {"a": 4.782, "c": 16.461}, "sites": [["Ca", "4c", 0, 0.5, 0], ["La", "4e", 0, 0, 0.1576], ["Sb", "4e", 0, 0, 0.3615], ["N", "2a", 0, 0, 0]], "relaxed_in": "r²SCAN+rVV10", "starting_structure": "a calculated one from the Alexandria database"}, "values": {"unscreened_plasma_energy_of_free_electrons_eV": 2.67, "least_unscreened_plasma_energy_over_polarisations_eV": 1.66, "polarisation_of_plasmon_and_onset": "across c", "lowest_plasmon_eV": 10.9, "interband_onset_eV": null, "reflectance_percent": {"450 nm": 36, "550 nm": 35, "633 nm": 31, "650 nm": 30}, "permittivity_at_633_nm": {"ε1": 11, "ε2": 4.5}, "interband_ε2": {"0.5 eV": 8.1, "0.75 eV": 5.1, "1 eV": 2.2, "1.25 eV": 1.5, "1.5 eV": 2.8, "2 eV": 4.8, "3 eV": 8.8, "5 eV": 7.7}, "colour_CIELAB": {"L*": 65, "a*": -3, "b*": -2, "C*": 4}, "sunlight_absorbed_by_an_opaque_piece_percent": 67, "daylight_through_a_10_nm_film_percent": 45, "width_of_hyperbolic_range_eV": 0.14, "absorption_of_a_small_sphere_in_water_um2_per_um3": {"400 to 700 nm": 9.8, "700 to 1350 nm": 6.5}, "mean_interband_ε2_from_800_to_2500_nm": 3.3}, "ground_state": {"method": "r²SCAN+rVV10", "program": "dft", "energy_above_hull_meV_per_atom": 0, "magnetic_order": "none"}, "notes_on_the_results": {"notes": ["The free electrons' plasma energy is 2.67 eV (3.1 across c and 1.7 along c). The plasmon is given for light polarised across c, where the crystal conducts best. That polarisation's ε₁ first rises through zero at 1.09 eV, but with an ε₂ of 3.1 that is too damped to count as a plasmon. With such a loss a zero counts only if its width is under a fifth of its energy, and this one's width is 0.30 eV, which depends on the assumed damping. The lowest zero that is sharp, or has little loss, is the plasmon at 10.90 eV.", "Up to 8 eV, the mean ε₂ of the transitions between bands has local peaks of 10 at 2.7 eV and 8.8 at 6.0 eV. For light polarised across c, the ε₂ of the transitions between bands is already over 1 at 0.3 eV, the lowest energy that is looked at, so no onset is given. A clear window, in which it stays under 1 just above the plasmon, is looked for only where the plasmon lies under 5 eV.", "Between 0.5 and 5 eV, a small sphere of it in water absorbs with its most prominent peak at 0.97 eV, where its cross-section for each volume is 17 μm² per μm³ and ε is −2.6 + 4.1i for the polarisation that absorbs most. By 5 eV that cross-section has risen further, to 48. The sphere's plasmon needs ε₁ near −3.5 and a small ε₂.", "From 0.75 eV to 0.89 eV the crystal is hyperbolic: ε₁ is negative for one polarisation and positive for another, and in both larger in size than ε₂. The loss matters least at 0.84 eV, where ε is −6.9 + 6.2i across c and 4.5 + 1.7i along c. Its lower end is set by the positive ε₁, and just beyond it ε is 2.5 + 2.6i along c. Its upper end is set by the negative ε₁, and just beyond it ε is −4.8 + 4.9i across c."]}, "run_times": {"this_property": ["r²SCAN+rVV10 single point with independent-particle optics (7 atoms, 392 k-points, 86 empty bands, k·p interpolation between the k-points): 19 min on 4 vCPUs (AMD EPYC)."]}}